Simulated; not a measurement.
{"material": "amorphous Al₅₆B₃₃Si₁₁ oxide", "family": "silicate glasses and oxynitrides", "design": {"base": "Al", "second": "Si", "second_percent": 11, "third": "B", "third_percent": 33, "fourth": null, "fourth_percent": 0, "nitrogen": 0}, "nominal_atomic_percent": {"Al": 21.92, "B": 12.92, "O": 60.86, "Si": 4.31}, "method": "One cell of this glass, which learned potentials quenched from the melt and DFT then relaxed. One cell's values scatter about the glass's. Springs kept the hot anions from pairing. So fast a quench leaves more disorder than a real glass has, and the composition may really crystallise or unmix. VASP then calculated the cells in r²SCAN+rVV10 at one k-point, without spin. A cell counts as relaxed if no force is over 0.15 eV/Å. A learned potential proposes how the ions follow a strain or a field, and directions in which it slides are pinned. That can leave one cell's modulus a fifth too high. The moduli are Voigt's averages, an upper bound. Neighbours are counted within 1.32 times the cation's usual distance to its three nearest anions, and their means are over the cations. The mean bond length averages each kind of bond's median. The formation energy is from the elements' crystals and molecules, whose runs had their own cutoff and k-meshes, with no correction. The electrons' responses are plain r²SCAN's. The spectrum is of independent electrons on a finer mesh, with the empty bands raised by HSE06's shift. Tauc's line is fitted where α is 30,000 to 200,000 per cm, and no gap is given where it ends well below the cells' lowest transitions. The index is at 633 nm, from ε∞ in a finite field, with that spectrum's dispersion.", "check_against_measurements": {"summary": "Against measurements on dense films and bulk glasses of oxides and oxynitrides, this method's mean error, and its root-mean-square error in a change, were: density 1% low and 5% (45 cases); Young's modulus 18% low and 21% (29 cases); index 1% high and 3% (34 cases); dielectric constant κ 3% low and 37% (76 cases); Tauc gap 13% low and 23% (31 cases, and 1 with no value). Over amorphous materials of all sorts, they were 1% high and 2% for 50 bond lengths, and 1% high and 13% for 53 coordination numbers. No formation energy or thermal conductivity was compared.", "properties": {"density": {"bar": "met", "least_change_taken_as_resolved": "12%"}, "Young's modulus": {"bar": "missed, with an error in a change of 21% (23% among films), against a bar of 11% and 64% for predicting no change", "least_change_taken_as_resolved": "26%"}, "refractive index": {"bar": "missed, with an error in a change of 4.1% among films, against a bar of 3.5% and 19% for predicting no change", "least_change_taken_as_resolved": "7%"}, "dielectric constant κ": {"bar": "missed, with an error in a change of 37% (45% among films), against a bar of 15% and 90% for predicting no change", "least_change_taken_as_resolved": "57%"}, "Tauc gap": {"bar": "missed, with an error in a change of 23%, against a bar of 9% and 39% for predicting no change", "least_change_taken_as_resolved": "26%"}, "mean bond length": {"bar": "missed, with an error in a change of 2.7% among films, against a bar of 2% and 22% for predicting no change", "least_change_taken_as_resolved": "4%"}, "mean coordination number": {"bar": "missed, with an error in a change of 13% (15% among films), against a bar of 10% and 69% for predicting no change", "least_change_taken_as_resolved": "17%"}}}, "atoms_in_the_cell": {"Al": 23, "B": 13, "O": 62, "Si": 4}, "density_g_per_cm3": 2.87, "youngs_modulus_gpa": 117.79, "mean_coordination": 4.15, "mean_bond_length_angstrom": 1.694, "formation_energy_ev_per_atom": -2.952, "static_dielectric_constant": 7.064, "refractive_index": 1.63, "tauc_gap_ev": 6.558, "bulk_modulus_gpa": 83.25, "shear_modulus_gpa": 46.587, "electronic_dielectric_constant": 2.622, "hse06_gap_between_levels_at_gamma_ev": 5.61, "failures": [], "structure_from_the_learned_potential": {"cubic_cell_side_angstrom": 10.277, "positions_angstrom": {"Al": [[4.513, 2.424, 0.933], [8.006, 4.879, 2.785], [6.068, 7.633, 3.581], [9.594, 1.18, 10.142], [4.841, 9.284, 8.862], [2.889, 8.398, 7.376], [10.073, 3.858, 6.262], [9.628, 1.027, 5.015], [5.985, 7.506, 6.418], [0.604, 6.721, 8.47], [9.76, 9.359, 7.294], [5.593, 0.258, 2.69], [2.996, 3.395, 6.583], [6.857, 7.539, 0.556], [0.941, 0.452, 2.412], [3.155, 0.297, 4.211], [8.456, 9.425, 2.557], [9.827, 8.819, 0.18], [6.791, 0.386, 10.19], [8.224, 2.691, 8.302], [2.167, 0.443, 9.861], [7.143, 10.167, 5.257], [3.193, 4.182, 3.416]], "B": [[0.264, 7.339, 2.661], [0.831, 3.189, 1.763], [3.317, 5.739, 8.069], [1.421, 2.678, 4.188], [7.428, 2.851, 4.343], [1.803, 7.486, 0.859], [0.672, 2.311, 7.963], [6.069, 5.066, 4.695], [3.44, 8.744, 2.169], [8.245, 7.597, 8.45], [1.599, 9.826, 6.143], [10.086, 5.892, 4.634], [3.964, 6.096, 4.423]], "O": [[9.697, 2.208, 7.396], [1.29, 6.82, 1.923], [3.618, 4.926, 7.061], [4.786, 8.822, 2.537], [8.45, 4.21, 7.091], [2.892, 9.668, 5.745], [1.425, 3.525, 2.963], [7.58, 3.19, 3.068], [5.922, 0.4, 6.358], [0.109, 7.098, 3.987], [2.834, 5.908, 3.761], [7.132, 10.22, 3.44], [6.01, 6.052, 0.457], [1.004, 7.647, 9.997], [7.108, 7.742, 7.803], [1.177, 8.763, 6.922], [4.12, 3.464, 2.221], [2.56, 3.26, 4.891], [3.231, 1.283, 0.591], [0.242, 1.966, 1.554], [0.89, 10.063, 0.723], [1.013, 1.628, 9.083], [4.646, 0.98, 3.891], [6.019, 8.967, 10.135], [4.663, 4.87, 4.574], [9.171, 5.083, 4.061], [6.554, 2.759, 7.485], [3.945, 5.776, 9.257], [8.385, 7.668, 9.844], [4.0, 2.103, 7.081], [9.065, 3.131, 9.84], [6.611, 5.799, 3.572], [4.629, 7.242, 4.762], [8.489, 10.164, 0.883], [7.233, 7.982, 2.23], [9.791, 0.073, 3.449], [2.516, 9.475, 2.888], [4.641, 8.159, 7.451], [0.827, 4.156, 0.824], [6.358, 5.758, 6.018], [6.676, 3.783, 5.16], [0.79, 0.571, 6.051], [8.698, 5.202, 1.21], [5.436, 0.684, 8.815], [3.045, 8.076, 1.021], [5.173, 3.493, 9.99], [6.735, 8.389, 5.08], [0.344, 5.493, 5.832], [8.756, 9.961, 6.009], [1.37, 3.314, 7.326], [9.464, 7.583, 7.746], [6.378, 5.071, 8.347], [9.745, 8.232, 1.97], [9.831, 9.837, 8.962], [2.299, 6.729, 7.848], [0.149, 2.703, 4.875], [3.041, 9.536, 8.795], [7.943, 1.781, 5.016], [10.093, 5.347, 9.073], [1.787, 1.33, 3.754], [5.857, 1.155, 1.215], [7.947, 1.197, 9.176]], "Si": [[5.388, 5.032, 9.652], [6.836, 4.408, 6.916], [9.687, 4.542, 0.117], [5.442, 1.506, 7.385]]}}, "structure_relaxed_by_dft": {"cubic_cell_side_angstrom": 10.257, "positions_angstrom": {"Al": [[4.493, 2.419, 0.946], [8.001, 4.884, 2.777], [6.07, 7.629, 3.575], [9.558, 1.177, 10.121], [4.824, 9.25, 8.853], [2.88, 8.383, 7.337], [10.051, 3.857, 6.261], [9.622, 1.034, 5.011], [5.969, 7.502, 6.406], [0.609, 6.69, 8.42], [9.727, 9.319, 7.291], [5.589, 0.264, 2.694], [2.994, 3.387, 6.566], [6.85, 7.522, 0.571], [0.961, 0.441, 2.401], [3.151, 0.302, 4.21], [8.457, 9.416, 2.556], [9.815, 8.791, 0.18], [6.767, 0.385, 10.172], [8.196, 2.676, 8.275], [2.164, 0.435, 9.846], [7.146, 10.151, 5.249], [3.169, 4.202, 3.41]], "B": [[0.278, 7.325, 2.659], [0.841, 3.176, 1.741], [3.322, 5.726, 8.057], [1.412, 2.687, 4.172], [7.412, 2.845, 4.333], [1.803, 7.447, 0.842], [0.678, 2.299, 7.947], [6.044, 5.059, 4.681], [3.437, 8.722, 2.162], [8.219, 7.572, 8.44], [1.596, 9.82, 6.123], [10.072, 5.904, 4.646], [3.943, 6.116, 4.414]], "O": [[9.68, 2.207, 7.376], [1.281, 6.779, 1.906], [3.638, 4.9, 7.061], [4.787, 8.804, 2.537], [8.423, 4.195, 7.072], [2.897, 9.631, 5.734], [1.414, 3.535, 2.946], [7.57, 3.193, 3.057], [5.926, 0.385, 6.357], [0.127, 7.105, 3.995], [2.804, 5.933, 3.764], [7.128, 10.205, 3.435], [6.005, 6.033, 0.482], [1.001, 7.613, 9.958], [7.081, 7.732, 7.796], [1.156, 8.752, 6.894], [4.088, 3.48, 2.209], [2.546, 3.278, 4.88], [3.22, 1.268, 0.614], [0.247, 1.949, 1.543], [0.903, 10.022, 0.72], [1.016, 1.611, 9.066], [4.643, 0.985, 3.892], [6.005, 8.944, 10.126], [4.636, 4.875, 4.549], [9.156, 5.099, 4.061], [6.521, 2.754, 7.475], [3.932, 5.763, 9.259], [8.371, 7.648, 9.836], [3.973, 2.072, 7.053], [9.039, 3.113, 9.817], [6.598, 5.795, 3.562], [4.626, 7.248, 4.761], [8.472, 10.146, 0.881], [7.239, 7.974, 2.234], [9.787, 0.078, 3.447], [2.513, 9.463, 2.881], [4.628, 8.134, 7.44], [0.844, 4.128, 0.783], [6.325, 5.753, 6.011], [6.648, 3.775, 5.149], [0.821, 0.608, 6.028], [8.701, 5.189, 1.204], [5.408, 0.675, 8.807], [3.044, 8.043, 1.02], [5.162, 3.475, 9.98], [6.742, 8.375, 5.075], [0.338, 5.502, 5.854], [8.759, 9.947, 5.999], [1.375, 3.308, 7.314], [9.438, 7.554, 7.726], [6.365, 5.067, 8.348], [9.739, 8.223, 1.968], [9.799, 9.815, 8.948], [2.304, 6.711, 7.815], [0.138, 2.716, 4.862], [3.027, 9.514, 8.773], [7.932, 1.776, 5.011], [10.079, 5.318, 9.027], [1.791, 1.34, 3.736], [5.842, 1.161, 1.221], [7.915, 1.185, 9.145]], "Si": [[5.377, 5.018, 9.654], [6.808, 4.405, 6.908], [9.676, 4.526, 0.099], [5.421, 1.492, 7.375]]}}, "run_times": ["melt and quench on the learned potential PET-MAD-S 1.6 (with VASP's single points, to correct its pressure), 6 runs (97 to 102 atoms): 5,302 to 7,039 s each on 4 vCPUs (AMD EPYC, Intel Xeon).", "r²SCAN+rVV10 relaxation in VASP, 6 runs (97 to 102 atoms): 170 to 451 s each on 16 vCPUs (AMD EPYC, Intel Xeon).", "r²SCAN response to a field in VASP, 4 runs (97 to 102 atoms): 790 to 997 s each on 16 vCPUs (AMD EPYC).", "r²SCAN+rVV10 force constants in VASP, 4 runs (97 to 102 atoms): 349 to 2,492 s each on 16 vCPUs (AMD EPYC, Intel Xeon).", "r²SCAN+rVV10 elastic constants in VASP, 4 runs (97 to 102 atoms): 614 to 1,109 s each on 16 vCPUs (AMD EPYC).", "HSE06 levels in VASP, 4 runs (97 to 102 atoms): 122 to 166 s each on 16 vCPUs (AMD EPYC).", "r²SCAN optical spectrum in VASP, 4 runs (97 to 102 atoms): 330 to 763 s each on 16 vCPUs (AMD EPYC).", "r²SCAN+rVV10 elastic constants in VASP, with no result, 2 runs: 773 to 1,270 s each on 16 vCPUs (AMD EPYC, Intel Xeon)."]}